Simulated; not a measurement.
{"formula": "BiSBr", "space_group": "Pnma", "property": "relaxed structure and ground state", "method": {"name": "revPBE", "program": "dft", "in_general": "The crystal is relaxed with density functional theory in a plane-wave PAW code, using revPBE, a GGA functional, with spin. DFT starts from a learned potential's guess (PET-MAD or PET-OMat) where that lies near the starting structure, and from the starting structure too where the guess goes far. A few collinear magnetic orders are tried wherever a moment survives, and the relaxation keeps the starting symmetry unless such an order lowers it. All this is at 0 K, for perfectly ordered crystals, without zero-point energy, spin–orbit coupling, a Hubbard U or long-range dispersion forces.", "caveats": ["Spin–orbit coupling, which is left out, may narrow this gap. In our tests on 266 insulators with bismuth, pooled over methods from PBE and r²SCAN to hybrids and G₀W₀, it took 0.45 eV off the gap in the median, and up to 1.7."]}, "caution": "Some of these results are doubtful; see the notes after them.", "structure": {"cell": {"a": 9.126, "b": 4.17, "c": 12.954}, "sites": [["Bi", "4c", 0.0626, 0.25, 0.1203], ["S", "4c", 0.3315, 0.25, 0.4958], ["Br", "4c", 0.0817, 0.25, 0.746]], "relaxed_in": "revPBE", "starting_structure": "a calculated one from the Materials Project", "before_relaxation": {"space_group": "Pnma", "cell": {"a": 8.39, "b": 4.085, "c": 10.011}, "sites": [["Bi", "4c", 0.128, 0.25, 0.1326], ["S", "4c", 0.3347, 0.25, 0.4524], ["Br", "4c", 0.0126, 0.25, 0.6789]]}}, "values": {"volume_Å3_per_atom": 41.08, "density_g_per_cm3": 4.32, "formation_energy_eV_per_atom": -0.533, "band_gap_eV": 2.03, "least_direct_gap_eV": 2.06, "magnetic_order": "none"}, "notes_on_the_results": {"notes": ["Relaxed BiSBr: space group Pnma, 12 atoms in the primitive cell, 41.08 Å³ per atom, 4.32 g/cm³", "Neighbours: Bi has 3 S (1 at 2.59 and 2 at 2.81 Å) and 2 Br at 3.01 Å [BiS₃Br₂ square pyramid]. S has 3 Bi (1 at 2.59 and 2 at 2.81 Å). Br has 2 Bi at 3.01 Å (88° apart). The shortest Bi–Bi distance is 3.92 Å.", "The strongest bonds, judged by their lengths, form chains, and the shortest contact between those is S–Br at 3.96 Å.", "DFT ends in this structure from a learned potential's guess, which lay near the starting structure.", "Formation energy: −0.533 eV per atom, from rhombohedral Bi (space group R-3m), orthorhombic S₈ (space group Fddd) and solid Br₂ (space group Cmce).", "Magnetism: no moments survive from a start with parallel spins.", "Band gap (revPBE): 2.03 eV, indirect, from a point near k = (0, 0.17, 0) to Γ. At their nearest, the two edges' k-points lie 0.25 Å⁻¹ apart. The least direct gap is 2.06 eV, at Γ. Spin–orbit coupling, which is left out, may narrow this gap. In our tests on 266 insulators with bismuth, pooled over methods from PBE and r²SCAN to hybrids and G₀W₀, it took 0.45 eV off the gap in the median, and up to 1.7. Here k is in the reciprocal axes of the conventional cell."], "on_the_method": {"caveats": ["Its layers, chains or molecules are all but unbound in this functional, so its volume probably depends on where the relaxation stopped."]}}, "run_times": {"this_calculation": ["revPBE single point (12 atoms, 36 k-points, spin-polarised): 20 s on 4 vCPUs (Intel Xeon).", "revPBE relaxation, unconverged (12 atoms, 36 k-points, 30 steps): 3.4 min on 4 vCPUs (Intel Xeon).", "revPBE relaxation (12 atoms, 20 k-points, 2 steps): 14 s on 4 vCPUs (Intel Xeon).", "revPBE relaxation (12 atoms, 72 k-points, 2 steps): 12 s on 16 vCPUs (Intel Xeon).", "revPBE single point with band energies, 2 runs (12 atoms, 20 k-points): 11 s (bands at 55 k-points) and 11 s (bands at 10 k-points) on 4 vCPUs.", "Together these used 21 vCPU-minutes."]}}